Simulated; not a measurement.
{"formula": "ZrFeP", "space_group": "Pnma", "property": "Raman spectrum", "method": {"name": "harmonic modes at Γ, from force constants by displacements in r²SCAN", "program": "The DFT code, with our own scripts for the modes and their symmetries", "known_error": "In our tests on 8 metals, half of 23 measured Raman lines were met within 2.1%, but three were 13 to 15% off."}, "notes": ["Only a few kinds of bond are examined in naming a mode's motion, so it may also stretch others.", "The lines' areas aren't calculated.", "Scattering by magnons is left out.", "The k-points can move a metal's low modes far: in our tests a denser mesh raised one by half in one metal, and made a large imaginary one real in another.", "The remaining notes are on the crystal's structure and ground state.", "r²SCAN puts the magnetic metals Cr, Fe and Co too low in energy beside many of their compounds, so one that has been made can seem unstable, most of all where that element is among its competing phases.", "r²SCAN can give a metal moments that are too large, or that the real one lacks, and can choose the wrong order."], "caution": "Some of these results are doubtful; see the notes after them.", "structure": {"cell": {"a": 6.412, "b": 3.598, "c": 7.571}, "sites": [["Zr", "4c", 0.0304, 0.25, 0.173], ["Fe", "4c", 0.1326, 0.25, 0.5625], ["P", "4c", 0.2699, 0.25, 0.8754]], "relaxed_in": "r²SCAN", "starting_structure": "a calculated one from the Materials Project"}, "values": {"lines_allowed_by_symmetry": 18, "strongest_line_cm-1": null, "strongest_line_percent_of_area": null, "strongest_line_efficiency_1e-9_per_cm_per_sr": null, "total_efficiency_1e-9_per_cm_per_sr": null, "lines": [{"frequency_cm-1": 121, "symmetry": "Ag", "kinetic_energy_and_motion": "Zr 58%, Fe 24%, P 18%"}, {"frequency_cm-1": 141, "symmetry": "B1g", "kinetic_energy_and_motion": "Zr 84%"}, {"frequency_cm-1": 142, "symmetry": "B2g", "kinetic_energy_and_motion": "Zr 52%, Fe 33%, P 16%"}, {"frequency_cm-1": 160, "symmetry": "Ag", "kinetic_energy_and_motion": "Zr 70%, P 20%"}, {"frequency_cm-1": 165, "symmetry": "B1g", "kinetic_energy_and_motion": "Fe 89%"}, {"frequency_cm-1": 175, "symmetry": "B3g", "kinetic_energy_and_motion": "Fe 91%"}, {"frequency_cm-1": 194, "symmetry": "B3g", "kinetic_energy_and_motion": "Zr 97%"}, {"frequency_cm-1": 211, "symmetry": "B2g", "kinetic_energy_and_motion": "Fe 58%, Zr 39%"}, {"frequency_cm-1": 217, "symmetry": "B2g", "kinetic_energy_and_motion": "Zr 86%"}, {"frequency_cm-1": 218, "symmetry": "Ag", "kinetic_energy_and_motion": "Fe 54%, Zr 43%"}, {"frequency_cm-1": 230, "symmetry": "Ag", "kinetic_energy_and_motion": "Fe 91%"}, {"frequency_cm-1": 233, "symmetry": "B2g", "kinetic_energy_and_motion": "Fe 91%"}, {"frequency_cm-1": 304, "symmetry": "B2g", "kinetic_energy_and_motion": "P 82%, Zr 17%; stretches Fe–P"}, {"frequency_cm-1": 326, "symmetry": "Ag", "kinetic_energy_and_motion": "P 77%, Fe 16%; stretches Fe–P"}, {"frequency_cm-1": 333, "symmetry": "B3g", "kinetic_energy_and_motion": "P 94%; stretches Fe–P"}, {"frequency_cm-1": 356, "symmetry": "Ag", "kinetic_energy_and_motion": "P 81%"}, {"frequency_cm-1": 361, "symmetry": "B1g", "kinetic_energy_and_motion": "P 78%, Zr 15%; stretches Fe–P"}, {"frequency_cm-1": 361, "symmetry": "B2g", "kinetic_energy_and_motion": "P 94%; stretches Fe–P"}], "optical_modes_by_where_symmetry_allows_them": {"Raman": "6Ag + 3B1g + 6B2g + 3B3g", "infrared": "5B1u + 2B2u + 5B3u", "neither Raman nor infrared": "3Au"}}, "ground_state": {"method": "r²SCAN", "program": "dft", "energy_above_hull_meV_per_atom": 22, "magnetic_order": "antiferromagnetic"}, "notes_on_the_results": {"notes": ["In r²SCAN the crystal has no gap, so any laser would be in resonance.", "A separate calculation of its harmonic spectrum, by frozen waves, found no imaginary mode at its own wavevectors."]}, "run_times": {"this_property": ["r²SCAN finite-difference Γ-point phonons with their ground state (12 atoms, 500 k-points, spin-polarised): 23 min on 16 vCPUs (AMD EPYC)."]}}